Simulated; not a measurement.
{"formula": "CsGdZnO3", "space_group": "Cmcm", "property": "Bader charges", "method": {"name": "r²SCAN, with Bader's analysis of the density", "program": "our DFT code", "known_error": "In our tests on over 100 crystals, our DFT code's and VASP's mean charges of an element differed by 0.01 e in the median, and by about 0.3 e at most, in perchlorates, where our DFT code's match a calculation with all the electrons."}, "notes": ["A Bader charge is not an oxidation state: in a salt it's usually smaller, and in an alloy it also counts how the atoms share the space.", "Our own script averages the atoms' charges, and gives any maximum of the density on a bond between two like atoms of a non-metal or metalloid to those atoms.", "The remaining notes are on the crystal's structure and ground state.", "The gap in r²SCAN is typically 20 to 30% too narrow, by our tests.", "r²SCAN can choose the wrong magnetic order, or give one to a crystal that really has none."], "structure": {"cell": {"a": 3.607, "b": 13.329, "c": 9.272}, "sites": [["Cs", "4c", 0, 0.2726, 0.25], ["Gd", "4a", 0, 0, 0], ["Zn", "4c", 0, 0.5498, 0.25], ["O", "4c", 0, 0.9687, 0.25], ["O", "8f", 0, 0.3967, 0.5597]], "relaxed_in": "r²SCAN", "starting_structure": "a calculated one, made by putting other elements into a structure from the Materials Project or the Crystallography Open Database and relaxing it with the learned potential PET-OMat"}, "values": {"mean_charges_e": {"Cs": 0.84, "Gd": 2.1, "Zn": 1.15, "O": -1.36}, "mean_basin_volumes_Å3": {"Cs": 34.6, "Gd": 15.0, "Zn": 10.9, "O": 17.0}}, "ground_state": {"method": "r²SCAN", "program": "our DFT code", "energy_above_hull_meV_per_atom": 22, "magnetic_order": "antiferromagnetic"}, "run_times": {"this_property": ["Our DFT code, r²SCAN single point with Bader charges (24 atoms, 96 k-points, spin-polarised): 64 s on 16 vCPUs (Intel Xeon)."]}}